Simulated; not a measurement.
{"material": "amorphous SiO₂/largely crystalline HfO₂ with an oxide layer of 50% Ta and 50% Tl", "family": "dipole layers between amorphous silica and largely crystalline hafnia", "design": {"dopant": "Tl", "codopant": "Ta", "share": 50}, "added_cations_1e14_per_cm2": {"Ta": 3.63, "Tl": 3.63}, "method": "Learned potentials made this structure. NEP89 quenched the two films, and PET-MAD relaxed them, and then, with every mass set to 25 u, melted the middle of the stack at 5000 K, held it at 3200 K for 4.5 ps, cooled it to 1400 K in 9 ps and then to 100 K, and relaxed it. r²SCAN at 500 eV (PAW, Γ point, dipole correction) then relaxed it for up to 12 steps, towards 0.12 eV/Å. Atoms tagged 0 stayed where the potentials put them, and those tagged 2 moved as one body. The undoped stacks' and crystalline oxides' values were calculated beforehand in the DFT code, with the same PAW files. A threshold shift is the vacuum step of a blank, which is the same stack with a layer of HfO₂, less this stack's.", "check_against_measurements": "This method missed its check: for six elements, differences between mean shifts were 0.32 V off, where 0.25 was allowed and predicting no change gives 0.44. That supports a large change's direction, and not its size. The other quantities are unchecked. No measured shift was compared for Tl.", "limits": "There is no silicon channel, gate metal or fixed charge, and the layer was put at the interface by hand. The potentials have no explicit long-range electrostatics. PET-MAD's energies favour large dipoles more than r²SCAN's do, so it probably exaggerates differences between layers. The slab's free faces can set its gap. The melt's height is fixed by an assumed volume for each oxide, which the added thickness mostly repeats.", "note": "This is one small glass. Its step scatters from glass to glass by 0.6 to 1.2 V, depending on the layer, so only the mean of many is a prediction. A state's shares are as the DFT code divides it among the atoms, and another division would give other shares.", "zero_of_the_shifts": "The blank only adds HfO₂ to HfO₂, which should shift nothing, yet its vacuum step lies 0.26 ± 0.05 V from that of the stack with no layer, for an unknown cause. So the zero of these shifts is unsure by about that much, and those from the blank were mostly more negative than the measured ones.", "threshold_shift_of_all_cells_V": {"mean": -0.627, "standard_error": 0.073, "cells": 128, "mean_from_the_stack_with_no_layer": -0.362}, "r2SCAN": {"vacuum_step_hafnia_less_silica_eV": -1.084, "slab_gap_eV": 4.041, "highest_filled_state_shares": {"O": 0.64, "Si": 0.01, "Hf": 0.02, "Tl": 0.32, "Ta": 0.01}, "lowest_empty_state_shares": {"O": 0.36, "Si": 0.01, "Hf": 0.15, "Tl": 0.27, "Ta": 0.21}, "threshold_shift_V": -0.534, "largest_force_left_eV_per_angstrom": 0.11, "dopants": {"Ta": {"effective_coordination_number": 4.71, "oxygen_bond_angstrom": 1.921, "share_of_its_oxygens_on_Si": 0.17, "share_of_its_oxygens_on_Hf": 0.78}, "Tl": {"effective_coordination_number": 3.54, "oxygen_bond_angstrom": 2.684, "share_of_its_oxygens_on_Si": 0.28, "share_of_its_oxygens_on_Hf": 0.78}}, "Si_O_Si_bridges": 45, "oxygens_on_one_Si": 6, "O_O_bonds": 0}, "structure_from_the_learned_potentials": {"cell_angstrom": [10.5, 10.5, 29.0], "elements": "O O O O Si O Si O O O O O Si O O Si Si Si O Si Si O O O Si O Si O O Si O O O Si O O O O O Si Si O O Si O O O O O Si Si O O O O O O Si Si O Si O O O Si Si O O Si O O Si O O Hf Hf O O O O O O O O O Hf Hf O Hf O Hf Hf Hf Hf O O Hf O Hf O O O O O O O O Hf Hf O Hf Hf Hf O O O Hf O O O O O O Hf O Hf O O O O O O Hf Hf O O O Hf O O O O Hf Hf O Tl Tl O O O O O Ta O O Tl O O Ta Ta Tl O Ta O", "tags": "10110000110111101011100100001110110111110001000101110100000011100101001011211212112221121211122221221211121222221122222121121111121221211112221211111111111111111111", "positions_angstrom": [[0.018, 9.739, 13.548], [8.443, 6.073, 7.565], [6.394, 5.241, 12.15], [5.068, 9.963, 11.691], [9.724, 2.888, 8.046], [2.887, 0.908, 7.751], [4.263, 3.494, 6.718], [10.034, 6.24, 5.555], [0.73, 8.937, 9.942], [3.099, 0.214, 18.511], [4.219, 4.968, 6.052], [10.092, 6.611, 9.795], [3.451, 1.808, 8.961], [4.699, 6.292, 10.446], [1.116, 5.31, 13.411], [7.697, 0.242, 5.576], [1.677, 2.336, 11.374], [8.454, 5.959, 5.932], [0.088, 2.633, 11.396], [2.537, 4.571, 13.22], [5.038, 6.163, 12.041], [3.634, 6.554, 7.913], [2.22, 6.694, 5.749], [7.925, 3.198, 11.246], [1.938, 1.7, 6.664], [7.77, 4.581, 5.342], [6.352, 8.117, 5.836], [4.83, 7.526, 5.691], [7.813, 5.417, 9.935], [5.082, 9.926, 10.079], [8.824, 0.859, 11.835], [3.028, 2.708, 5.962], [8.907, 8.848, 8.736], [9.094, 5.657, 8.978], [8.655, 2.882, 6.859], [9.202, 1.928, 9.277], [5.272, 7.621, 12.694], [3.833, 5.507, 12.926], [2.186, 2.12, 9.886], [9.113, 2.16, 10.881], [7.491, 9.409, 8.219], [9.236, 10.458, 5.132], [0.541, 7.594, 7.65], [0.771, 7.401, 10.557], [6.641, 9.567, 5.104], [3.904, 3.24, 8.311], [10.012, 4.357, 8.681], [6.594, 9.785, 9.516], [6.643, 8.289, 7.418], [3.696, 7.122, 9.46], [7.791, 4.806, 11.437], [4.143, 8.702, 9.503], [7.672, 0.173, 7.21], [0.368, 7.318, 12.11], [0.144, 10.117, 7.417], [0.609, 8.67, 5.249], [5.844, 3.1, 6.548], [0.024, 8.908, 8.498], [0.727, 7.261, 6.049], [7.322, 1.73, 5.024], [10.227, 6.114, 13.049], [2.461, 3.607, 11.937], [2.249, 6.879, 10.184], [1.306, 0.767, 5.492], [0.179, 10.134, 5.787], [4.758, 9.125, 13.048], [0.671, 2.4, 7.465], [9.476, 6.545, 14.385], [3.73, 6.478, 6.316], [7.495, 7.1, 5.29], [4.584, 0.917, 9.66], [7.357, 3.101, 5.93], [10.404, 5.38, 20.432], [0.082, 0.038, 18.291], [7.492, 7.063, 23.548], [9.174, 5.566, 18.869], [8.127, 10.25, 19.189], [8.64, 1.813, 23.976], [7.355, 2.055, 19.573], [8.966, 3.564, 22.163], [2.329, 1.992, 20.061], [5.48, 8.773, 20.122], [3.39, 5.309, 23.974], [0.992, 3.56, 21.97], [0.953, 8.812, 23.929], [9.096, 1.625, 18.706], [1.077, 3.593, 19.792], [8.641, 8.811, 23.976], [6.049, 3.573, 19.864], [6.24, 3.565, 21.963], [8.841, 3.716, 15.802], [1.8, 2.442, 15.739], [9.372, 8.817, 18.556], [7.492, 3.563, 23.55], [3.396, 8.816, 23.972], [6.199, 8.814, 23.917], [4.832, 8.815, 22.443], [6.961, 4.811, 15.476], [10.083, 8.813, 22.454], [3.395, 1.813, 23.972], [8.244, 8.36, 16.815], [3.711, 3.563, 22.155], [6.409, 7.708, 15.161], [0.114, 7.107, 18.372], [8.198, 0.015, 14.828], [3.716, 7.064, 22.163], [8.173, 7.38, 19.42], [4.831, 1.815, 22.442], [7.495, 0.062, 23.549], [0.951, 1.814, 23.931], [10.083, 1.814, 22.455], [2.245, 3.562, 23.553], [1.464, 10.494, 19.859], [2.837, 3.664, 14.538], [8.964, 7.066, 22.158], [6.195, 5.314, 23.92], [2.245, 7.063, 23.554], [6.242, 7.062, 21.961], [0.994, 7.066, 21.969], [5.031, 5.384, 20.363], [3.715, 0.066, 22.156], [2.424, 8.684, 19.833], [7.424, 4.982, 19.572], [2.25, 0.062, 23.554], [8.456, 2.159, 16.889], [1.386, 7.053, 19.954], [8.88, 5.594, 16.894], [2.226, 5.284, 19.452], [9.863, 3.632, 18.646], [0.947, 5.317, 23.921], [1.877, 2.967, 17.843], [8.637, 5.316, 23.972], [4.829, 5.312, 22.445], [6.774, 9.574, 15.82], [6.199, 1.816, 23.916], [10.334, 1.758, 20.34], [10.415, 8.849, 20.35], [6.253, 6.905, 19.798], [5.961, 10.312, 17.537], [8.968, 0.063, 22.163], [0.994, 0.062, 21.974], [6.243, 0.062, 21.963], [6.187, 0.099, 19.542], [10.079, 5.316, 22.448], [8.592, 2.65, 14.094], [0.402, 7.742, 15.685], [3.537, 9.088, 16.873], [5.407, 9.898, 14.318], [4.931, 1.684, 20.133], [0.272, 3.69, 15.829], [6.044, 6.59, 17.74], [2.134, 1.002, 12.183], [7.209, 6.478, 16.278], [3.122, 9.098, 13.293], [4.815, 3.543, 18.324], [3.522, 5.447, 17.267], [3.718, 1.982, 16.516], [9.145, 5.26, 12.191], [3.528, 2.062, 18.396], [9.303, 0.97, 13.686], [5.399, 2.68, 14.62], [2.174, 0.301, 15.414], [1.74, 10.383, 13.662], [0.565, 1.626, 14.158]]}, "structure_after_r2SCAN": {"cell_angstrom": [10.5, 10.5, 29.0], "elements": "O O O O Si O Si O O O O O Si O O Si Si Si O Si Si O O O Si O Si O O Si O O O Si O O O O O Si Si O O Si O O O O O Si Si O O O O O O Si Si O Si O O O Si Si O O Si O O Si O O Hf Hf O O O O O O O O O Hf Hf O Hf O Hf Hf Hf Hf O O Hf O Hf O O O O O O O O Hf Hf O Hf Hf Hf O O O Hf O O O O O O Hf O Hf O O O O O O Hf Hf O O O Hf O O O O Hf Hf O Tl Tl O O O O O Ta O O Tl O O Ta Ta Tl O Ta O", "tags": "10110000110111101011100100001110110111110001000101110100000011100101001011211212112221121211122221221211121222221122222121121111121221211112221211111111111111111111", "positions_angstrom": [[0.326, 9.701, 13.422], [8.443, 6.073, 7.565], [6.43, 5.17, 12.132], [5.231, 9.982, 11.706], [9.724, 2.888, 8.046], [2.887, 0.908, 7.751], [4.263, 3.494, 6.718], [10.034, 6.24, 5.555], [0.731, 8.933, 9.943], [3.667, 0.053, 18.347], [4.219, 4.968, 6.052], [10.119, 6.609, 9.787], [3.459, 1.803, 8.958], [4.764, 6.308, 10.415], [1.198, 5.309, 13.456], [7.697, 0.242, 5.576], [1.784, 2.343, 11.387], [8.454, 5.959, 5.932], [0.171, 2.523, 11.478], [2.639, 4.601, 13.183], [5.132, 6.173, 12.002], [3.634, 6.554, 7.913], [2.22, 6.694, 5.749], [8.026, 3.173, 11.278], [1.938, 1.7, 6.664], [7.77, 4.581, 5.342], [6.352, 8.117, 5.836], [4.83, 7.526, 5.691], [7.856, 5.409, 9.961], [5.12, 9.94, 10.099], [8.899, 0.785, 11.809], [3.028, 2.708, 5.962], [8.906, 8.838, 8.728], [9.11, 5.663, 8.976], [8.655, 2.882, 6.859], [9.254, 1.925, 9.292], [5.511, 7.599, 12.652], [3.874, 5.61, 12.867], [2.184, 2.118, 9.869], [9.19, 2.109, 10.902], [7.491, 9.409, 8.219], [9.236, 10.458, 5.132], [0.541, 7.594, 7.65], [0.794, 7.397, 10.556], [6.641, 9.567, 5.104], [3.904, 3.24, 8.311], [10.012, 4.357, 8.681], [6.616, 9.81, 9.507], [6.643, 8.289, 7.418], [3.727, 7.133, 9.46], [7.857, 4.777, 11.452], [4.17, 8.716, 9.538], [7.672, 0.173, 7.21], [0.403, 7.28, 12.113], [0.144, 10.117, 7.417], [0.609, 8.67, 5.249], [5.844, 3.1, 6.548], [0.024, 8.908, 8.498], [0.727, 7.261, 6.049], [7.322, 1.73, 5.024], [10.289, 6.089, 13.076], [2.488, 3.697, 11.858], [2.282, 6.896, 10.188], [1.306, 0.767, 5.492], [0.179, 10.134, 5.787], [5.032, 9.101, 13.059], [0.671, 2.4, 7.465], [9.558, 6.543, 14.433], [3.73, 6.478, 6.316], [7.495, 7.1, 5.29], [4.583, 0.918, 9.678], [7.357, 3.101, 5.93], [11.046, 5.203, 20.358], [0.681, -0.166, 18.218], [8.186, 6.852, 23.486], [9.784, 5.37, 18.8], [8.726, 10.05, 19.144], [9.334, 1.603, 23.914], [7.99, 1.851, 19.567], [9.66, 3.354, 22.101], [2.98, 1.826, 19.933], [6.115, 8.564, 20.098], [4.084, 5.099, 23.912], [1.686, 3.35, 21.908], [1.647, 8.602, 23.867], [9.709, 1.418, 18.684], [1.71, 3.423, 19.721], [9.336, 8.601, 23.914], [6.67, 3.362, 19.807], [6.935, 3.355, 21.902], [9.269, 3.514, 15.824], [2.223, 2.373, 15.689], [9.955, 8.622, 18.503], [8.187, 3.352, 23.488], [4.09, 8.606, 23.911], [6.894, 8.604, 23.856], [5.526, 8.605, 22.381], [7.436, 4.653, 15.437], [10.778, 8.603, 22.392], [4.089, 1.603, 23.91], [8.805, 8.257, 16.731], [4.406, 3.352, 22.093], [6.82, 7.598, 15.135], [0.722, 6.929, 18.264], [8.542, -0.063, 14.771], [4.41, 6.853, 22.101], [8.817, 7.184, 19.4], [5.526, 1.604, 22.381], [8.189, -0.149, 23.488], [1.645, 1.604, 23.869], [10.777, 1.604, 22.393], [2.939, 3.351, 23.491], [2.08, 10.317, 19.77], [3.09, 3.648, 14.412], [9.659, 6.856, 22.096], [6.889, 5.103, 23.858], [2.939, 6.852, 23.492], [6.936, 6.851, 21.9], [1.688, 6.855, 21.907], [5.677, 5.176, 20.296], [4.409, -0.145, 22.094], [3.045, 8.501, 19.692], [8.04, 4.775, 19.493], [2.944, -0.148, 23.493], [8.997, 1.924, 16.883], [2.006, 6.871, 19.862], [9.407, 5.393, 16.852], [2.866, 5.107, 19.383], [10.459, 3.426, 18.631], [1.642, 5.107, 23.86], [2.435, 2.824, 17.764], [9.332, 5.105, 23.911], [5.523, 5.102, 22.383], [7.199, 9.434, 15.796], [6.893, 1.605, 23.855], [11.009, 1.53, 20.276], [11.057, 8.655, 20.277], [6.89, 6.702, 19.712], [6.462, 10.154, 17.53], [9.662, -0.148, 22.102], [1.688, -0.148, 21.912], [6.937, -0.148, 21.901], [6.796, -0.094, 19.528], [10.773, 5.106, 22.387], [8.918, 2.578, 14.065], [0.837, 7.611, 15.584], [3.926, 8.892, 16.735], [5.757, 9.8, 14.326], [5.563, 1.48, 20.096], [0.69, 3.588, 15.817], [6.734, 6.458, 17.658], [2.4, 1.06, 12.184], [7.821, 6.36, 16.094], [3.401, 9.069, 13.313], [5.46, 3.302, 18.238], [4.24, 5.244, 17.177], [4.213, 1.953, 16.346], [9.188, 5.246, 12.238], [4.112, 1.888, 18.239], [9.592, 0.895, 13.608], [5.822, 2.668, 14.344], [2.519, 0.254, 15.38], [2.027, 10.373, 13.627], [0.843, 1.547, 14.168]]}, "run_times": ["melt and quench of 2 cells with the learned potential PET-MAD, 64 runs (164 atoms): 2,117 to 5,622 s each on 4 vCPUs (AMD EPYC, Intel Xeon).", "r²SCAN relaxation, 128 runs (164 atoms): 115 to 777 s each on 16 vCPUs (AMD EPYC, Intel Xeon).", "HSE06 single point, 4 runs (164 atoms): 643 to 810 s each on 16 vCPUs (AMD EPYC)."]}